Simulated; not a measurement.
{"formula": "MnO2", "space_group": "Fd-3m", "property": "band gap and magnetic moments under pressure", "method": {"name": "r²SCAN+U (U = 1.7 eV on Mn), from cells of slightly less and more volume with the shape and atoms relaxed, at 0 K", "program": "dft", "known_error": "In our tests of r²SCAN on nine mostly stiff crystals without moments, the gap's dE/d ln V was on average 1.0 eV from the measured one and its dE/dP 7 meV per GPa, though a soft crystal's error per GPa can be many times that, and those tests say nothing of a magnet's slopes."}, "notes": ["The remaining notes are on the crystal's structure and ground state.", "In our tests on oxides, the gap in r²SCAN with a U missed measured ones by 0.5 eV on average, and was about as often too wide as too narrow.", "r²SCAN+U can choose the wrong magnetic order, or give one to a crystal that really has none."], "caution": "Some of these results are doubtful; see the notes after them.", "structure": {"origin_choice": 2, "cell": {"a": 8.07}, "sites": [["Mn", "16c", 0, 0, 0], ["O", "32e", 0.2356, 0.2356, 0.2356]], "relaxed_in": "r²SCAN+U (U = 1.7 eV on Mn)", "starting_structure": "a calculated one from the Materials Project"}, "values": {"gap_slope_with_pressure_meV_per_GPa": null, "gap_slope_with_log_volume_eV": null, "least_direct_gap_slope_with_log_volume_eV": -4.35, "log_moment_slope_with_log_volume": 0.57, "hydrostatic_bulk_modulus_GPa": 112}, "measured": ["Measured on MnO2 (pyrolusite, P42/mnm): bulk modulus 260 GPa (isothermal).", "Measured on MnO2 (phase not stated): bulk modulus 340 GPa (polycrystal, adiabatic, Birch-Murnaghan fit, initial density 4.31 g/cm3, shock-wave Hugoniot)."], "ground_state": {"method": "r²SCAN+U", "program": "dft", "energy_above_hull_meV_per_atom": 67, "band_gap_eV": 2.26, "magnetic_order": "ferromagnetic"}, "notes_on_the_results": {"notes": ["With 2% less and more volume (steps of 0.02 in ln V), and the shape and atoms relaxed, in the same magnetic order, the pressure changes by +2.34 and −2.16 GPa, which is a bulk modulus of 112 GPa.", "The r²SCAN+U gap changes by −43 meV when squeezed and by +33 meV when stretched. Those make no single slope, as the bottom of the conduction bands moves to another k-point when stretched. The squeezed side alone gives a dE/d ln V of 2.14 eV and the stretched side 1.65, and neither counts as a result.", "The least direct gap changes by +86 meV when squeezed and by −88 meV when stretched, so its dE/d ln V is −4.35 eV and its dE/dP is 38.7 meV per GPa.", "The integral of the spin density's size, which is 1.09 μB per atom, changes by −1.10% when squeezed and by +1.19% when stretched, so d ln m/d ln V is 0.57. The net moment doesn't change.", "The remaining notes are on the crystal's structure and ground state.", "The crystal lies 67 meV per atom above another structure of this formula, a measured one (COD 1514234) in space group P4_2/mnm.", "The gap depends on the magnetic order: on the k-points of the final runs in r²SCAN+U, an order with opposed spins at +4.6 meV per Mn has a gap about 0.4 eV wider than the given order's."]}, "run_times": {"this_property": ["r²SCAN+U relaxation in a fixed cell, 3 runs (12 atoms, 7×7×7 k-mesh, spin-polarised): from 9 s (1 step) to 13 s (3 steps) on 16 vCPUs, summing to 31 s.", "r²SCAN+U single point with band energies, 3 runs (12 atoms, 7×7×7 k-mesh, bands at 27 k-points, spin-polarised): 13 to 14 s each on 4 vCPUs (Intel Xeon), summing to 41 s.", "Together these used 11 vCPU-minutes."]}}